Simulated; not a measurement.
{"fragment": "NH2NH", "formula": "H3N2", "covered_by": "tmm*, 3 in the cell, or 2.2 a nm²", "abbreviations": {"tmm": "trimethylenemethane, C4H6"}, "face": "Ru(10-15)", "about": "Part of a network of reactions for the thermal atomic layer deposition of Ru on itself. The slab was cut from the crystal at rev-vdW-DF2's lattice (a = 2.711, c = 4.276 Å), and is 7.2 Å thick, with its lowest 50% of atoms held. It has narrow (0001) terraces, between steps of both close-packed sorts. In rev-vdW-DF2's tests of this slab with Cl, CO and an adatom, a finer k-mesh than the energies' moved an energy of adsorption by up to 0.01 eV (0.6%), a wider cell (where the site was the same) by 0.01 eV (0.6%), and more held layers by 0.13 eV (7.0%), where the percentages are of those energies' mean size.", "method": "Plane-wave PAW DFT in our DFT code. rev-vdW-DF2 made the structures and vibrations, from starts that learned potentials proposed, and r²SCAN+rVV10, optB88-vdW and RPBE are single points on those structures. optB88-vdW is close kin to rev-vdW-DF2, so their agreement shows little. RPBE has no dispersion, so it binds large fragments too weakly, to the slab and to each other. A star marks what is adsorbed. Energies are electronic, with no zero-point energy unless they say so. PET-MAD ran with D3 dispersion. The slab is Ru80, with its lowest 40 atoms held, in a cell of 1.35 nm² by 22.5 Å, with a dipole correction. Its k-mesh is 2×2 shifted for structures and 3×3 for energies, which are extrapolated from a Gaussian smearing of 0.2 eV. Each energy had a search for lower electronic states. rev-vdW-DF2's also tested for a magnet, and the other methods have spin only where it found one. In a bond or a structure the slab's atoms are marked (s) and the layer's (l), and z is from the slab's highest atom under the layer alone. Atoms count as bonded within 1.22 times the sum of their covalent radii plus 0.1 Å, and hollows of different stacking aren't told apart. Wavenumbers are with the slab held still, so by the reduced mass the stretch of a bond to one of its atoms is too low, by up to about half where that atom is much the lighter. The layer is held still too, so the stretch of a heavy atom's bond to one of its light atoms can be several times too low. The layer's copies are spectators, and whatever the equation names is added to them. Every structure has that same count, which stay whole on the slab but are arranged anew, and its energy is taken against the layer alone, as its own search arranged it, which needn't be the lowest way. What is added can squeeze the spectators into the rest of a small cell, which can cost more than on a wide face at this coverage. Only a metal atom that is added, bare or in a complex, may bond to spectators, and not if one of its ligands is their like. Any other bond to one counts as another species, and so as another step. Whether such a layer would form, or last at a process's temperature, isn't tested here.", "the_layer_alone_in_rev-vdW-DF2": {"copies_by_their_bonds": {"C to 1 Ru (×4)": 2, "C to 1 Ru (×3)": 1}}, "known_errors": ["Against 9 binding energies of H, O and small molecules on Ru, Rh and Ir, derived from measurements, the mean absolute error was 0.33 eV (29% of the mean size) in rev-vdW-DF2, 0.49 (43%) in r²SCAN+rVV10, 0.33 (29%) in optB88-vdW and 0.29 (25%) in RPBE. In rev-vdW-DF2, all of them were too strong. RPBE's error is mostly that of NH₃ and two alkanes, which it binds too weakly or not at all. In rev-vdW-DF2, 7 differences between them of over 0.2 eV (0.61 on average) were 25% off, and 100% had the right sign. So rev-vdW-DF2 missed our pass mark (0.2 eV and 25%, with differences under 50% off and 85% right in sign). Trends between faces are barely tested. No measured case had a halogen, a precursor or a large ligand, or was on Mo or a compound.", "That check is of clean faces. Among spectators only two values were checked, water's binding among O on Ru and CO's barrier to burning among O on Rh (with 0.44 of a layer, against the measured 0.5), and the mean absolute error was 0.18 eV (20% of the mean size) in rev-vdW-DF2, 0.33 (37%) in r²SCAN+rVV10, 0.18 (21%) in optB88-vdW and 0.27 (30%) in RPBE. These are too few for a pass.", "A lower arrangement may exist. A fragment that is no step's reactant has seldom had such a start.", "Of 161 random states and tops on covered faces, a search twice as long from another seed found one lower by over 0.1 eV for 29 (18%), by 1.12 eV at most, and only a higher one for 25. It found one for 1 of the 2 that had none.", "In 14 random cases with no spin in the narrower cells, VASP's r²SCAN+rVV10 gave the saddles' heights over their two ends within 0.008 eV of this program's on average (1.0% of their mean size), and 0.04 eV at worst."], "search": "The learned potential PET-MAD relaxed 64 starts, and then 32 changes to the lowest. One more had DFT's state on the clean face, held while the spectators settled. Some were set aside, as it bonded to a spectator (1 start). Another learned potential relaxed the lowest again. DFT relaxed 6 of the proposed structures.", "reaction": "2 NH3(g) → NH2NH* + 1.5 H2(g)", "its_energy_eV": {"covered": {"rev-vdW-DF2": 0.23, "r²SCAN+rVV10": 0.24, "optB88-vdW": 0.24, "RPBE": 1.28, "range": "1.05 eV, 211% of their mean size (0.01 eV without RPBE)", "signs": "agree"}, "clean": {"rev-vdW-DF2": -0.06, "r²SCAN+rVV10": -0.06, "optB88-vdW": -0.03, "RPBE": 0.94}}, "rise_from_the_clean_face_eV": {"rev-vdW-DF2": 0.29, "r²SCAN+rVV10": 0.3, "optB88-vdW": 0.26, "RPBE": 0.34, "range": "0.08 eV, 27% of their mean size (0.04 eV without RPBE)", "signs": "agree"}, "in_rev-vdW-DF2": {"bonded": "N to 2 Ru; N to 1 Ru", "bonded_on_the_clean_face": "N to 2 Ru; N to 1 Ru", "bonds_to_the_slab_Å": {"N1–Ru(s)": [2.13, 2.14], "N3–Ru(s)": [2.18]}, "own_bonds_Å": {"N1–H2": 1.03, "N1–N3": 1.45, "N3–H4": 1.03, "N3–H5": 1.03}, "bader_charge_e": -0.32, "bader_charges_e": {"N1": -0.71, "H2": 0.35, "N3": -0.68, "H4": 0.36, "H5": 0.37}, "work_function_eV": {"the_layer_alone": 4.24, "with_it": 3.76}, "wavenumbers_cm-1": "164 219 325 370 468 592 678 882 1037 1187 1296 1553 3264 3284 3351", "to_the_nearest_spectators_Å": ["H4–H(l) 2.04", "H2–H(l) 2.21", "N1–H(l) 5.07"], "structure_Å": "N1 0.00 0.00 1.25; H2 0.62 -0.44 1.94; N3 -0.70 1.14 1.83; H4 -0.03 1.84 2.17; H5 -1.32 0.84 2.60; Ru(s) 0.61 0.50 -0.73; Ru(s) -1.33 -1.04 -0.05; Ru(s) -1.69 1.64 -0.05; H(l) -0.59 3.80 2.32; H(l) 2.75 -0.30 1.38; H(l) -4.01 -3.10 1.52"}, "run_times": ["a search for a fragment's layers with the learned potential PET-MAD (160 atoms): 4,257 s on 16 vCPUs (AMD EPYC).", "anneals by molecular dynamics, and relaxations with a learned potential, and not DFT (110 atoms): 30 s on one shared H100.", "relaxations with a learned potential, and not DFT, 2 runs (110 to 115 atoms): 1 to 2 s each on one shared H100.", "rev-vdW-DF2 relaxation of a slab in our DFT code, 11 runs (110 to 115 atoms): 120 to 416 s each on 16 vCPUs (AMD EPYC).", "rev-vdW-DF2 single point on a slab in our DFT code, with a search for lower electronic states, 6 runs (110 to 115 atoms): 33 to 1,083 s each on 16 vCPUs (AMD EPYC, Intel Xeon).", "a search for a fragment's poses with the learned potential PET-MAD (85 atoms): 270 s on 16 vCPUs (Intel Xeon).", "a search for a fragment's poses among spectators with the learned potential PET-MAD (115 atoms): 370 s on 16 vCPUs (AMD EPYC).", "a search for spectators' places around a held fragment with the learned potential PET-MAD (115 atoms): 211 s on 16 vCPUs (AMD EPYC).", "r²SCAN+rVV10 single point on a slab in our DFT code, with a search for lower electronic states, 3 runs (110 to 115 atoms): 182 to 306 s each on 16 vCPUs (AMD EPYC).", "optB88-vdW single point on a slab in our DFT code, with a search for lower electronic states, 3 runs (110 to 115 atoms): 73 to 207 s each on 16 vCPUs (AMD EPYC, Intel Xeon).", "RPBE single point on a slab in our DFT code, with a search for lower electronic states, 3 runs (110 to 115 atoms): 63 to 181 s each on 16 vCPUs (AMD EPYC, Intel Xeon).", "rev-vdW-DF2 force constants of an adsorbate by finite differences in our DFT code (115 atoms): 871 s on 16 vCPUs (Intel Xeon)."]}